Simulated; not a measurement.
{"fragment": "SiI2", "formula": "SiI2", "face": "Mo(321)", "about": "Part of a network of reactions for the thermal atomic layer deposition of Mo on itself. The slab was cut from the crystal at rev-vdW-DF2's lattice (a = 3.149 Å), and is 8.2 Å thick, with its lowest 45% of atoms held. It has narrow (110) terraces, between close-packed steps. In rev-vdW-DF2's tests of this slab with Cl, CO and an adatom, a finer k-mesh than the energies' moved an energy of adsorption by up to 0.02 eV (0.9%), a wider cell (where the site was the same) by 0.010 eV (0.5%), and more held layers by 0.007 eV (0.4%), where the percentages are of those energies' mean size.", "method": "Plane-wave PAW DFT. rev-vdW-DF2 made the structures and vibrations, from starts that learned potentials proposed, and r²SCAN+rVV10, optB88-vdW and RPBE are single points on those structures. optB88-vdW is close kin to rev-vdW-DF2, so their agreement shows little, and RPBE has no dispersion, so it binds large fragments too weakly. A star marks what is adsorbed. Each fragment is alone in its cell on a clean face, where a film that grows is crowded and rough. Energies are electronic, with no zero-point energy unless they say so. The slab is Mo66, with its lowest 30 atoms held, in a cell of 1.11 nm² by 25 Å, with a dipole correction. Its k-mesh is 2×2 shifted for structures and 3×3 for energies, which are extrapolated from a Gaussian smearing of 0.2 eV. Each energy had a search for lower electronic states. rev-vdW-DF2's also tested for a magnet, and the other methods have spin only where it found one. Free molecules and solids were relaxed in rev-vdW-DF2 too, in cells and meshes of their own, and each method has one cutoff for them and the slab. Atoms count as bonded within 1.22 times the sum of their covalent radii plus 0.1 Å, and hollows of different stacking aren't told apart. Wavenumbers are with the slab held still, so by the reduced mass the stretch of a bond to one of its atoms is too low, by up to about half where that atom is much the lighter.", "search": "The learned potential PET-MAD relaxed 112 starts, which were made by docking it at random sites. Another learned potential relaxed 144 more starts. DFT relaxed 2 of the proposed structures.", "known_errors": ["Against 9 binding energies of H, O and small molecules on Ru, Rh and Ir, derived from measurements, the mean absolute error was 0.33 eV (29% of the mean size) in rev-vdW-DF2, 0.49 (43%) in r²SCAN+rVV10, 0.33 (29%) in optB88-vdW and 0.29 (25%) in RPBE. In rev-vdW-DF2, all of them were too strong. RPBE's error is mostly that of NH₃ and two alkanes, which it binds too weakly or not at all. In rev-vdW-DF2, 7 differences between them of over 0.2 eV (0.61 on average) were 25% off, and 100% had the right sign. So rev-vdW-DF2 missed our pass mark (0.2 eV and 25%, with differences under 50% off and 85% right in sign). Trends between faces are barely tested. No measured case had a halogen, a precursor or a large ligand, or was on Mo or a compound.", "A random 75 early fragments were searched again, about three times as hard and from another seed. In rev-vdW-DF2 that found a state over 0.1 eV lower (3% of a mean formation energy) in 6 of them, by at most 0.8 eV. The larger ones among them had had about 50 to 65 starts on PET-MAD, where later ones have 112."], "first_starts_that_became_something_else_on_PET-MAD": {"2 I* + Si*": 96, "SiI* + I*": 16}, "outcome": "No minimum was found in which it stays whole. In rev-vdW-DF2 the lowest of its starts relaxed to 2 I* + Si*.", "run_times": ["a search for a fragment's poses with the learned potential PET-MAD (69 atoms): 275 s on 16 vCPUs (AMD EPYC).", "relaxations with a learned potential, and not DFT (69 atoms): 21 s on one shared H100.", "rev-vdW-DF2 relaxation of a slab, 3 runs (66 to 69 atoms): 29 to 147 s each on 16 vCPUs (AMD EPYC).", "rev-vdW-DF2 single point on a slab, with a search for lower electronic states, 2 runs (66 atoms): 16 to 300 s each on 16 vCPUs (AMD EPYC).", "r²SCAN+rVV10 single point on a slab, with a search for lower electronic states (66 atoms): 117 s on 16 vCPUs (AMD EPYC).", "optB88-vdW single point on a slab, with a search for lower electronic states (66 atoms): 36 s on 16 vCPUs (AMD EPYC).", "RPBE single point on a slab, with a search for lower electronic states (66 atoms): 34 s on 16 vCPUs (AMD EPYC)."]}